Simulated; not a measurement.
{"formula": "LuPt3", "space_group": "Pm-3m", "property": "relaxed structure and ground state", "method": {"name": "revPBE+D3", "program": "dft", "in_general": "The crystal is relaxed with density functional theory in a plane-wave PAW code, using revPBE+D3, with spin. That is revPBE, a GGA functional, with the D3(BJ) correction for dispersion forces. DFT starts from a learned potential's guess (PET-MAD or PET-OMat) where that lies near the starting structure, and from the starting structure too where the guess goes far. A few collinear magnetic orders are tried wherever a moment survives, and the relaxation keeps the starting symmetry unless such an order lowers it. All this is at 0 K, for perfectly ordered crystals, without zero-point energy, spin–orbit coupling or a Hubbard U."}, "values": {"volume_Å3_per_atom": 16.19, "density_g_per_cm3": 19.5, "formation_energy_eV_per_atom": -1.036, "band_gap_eV": 0.0, "magnetic_order": "none"}, "structure": {"cell": {"a": 4.015}, "sites": [["Lu", "1a", 0, 0, 0], ["Pt", "3c", 0, 0.5, 0.5]], "relaxed_in": "revPBE+D3", "starting_structure": "a measured one from the Crystallography Open Database", "before_relaxation": {"space_group": "Pm-3m", "cell": {"a": 4.027}, "sites": [["Lu", "1a", 0, 0, 0], ["Pt", "3c", 0, 0.5, 0.5]]}}, "measured": ["Measured at an unlisted temperature: a = 4.027 Å (Erdmann and Keller, Journal of Solid State Chemistry 7, 40, 1973; COD 1523563). The relaxed volume is 0.9% smaller."], "notes_on_the_results": {"notes": ["Relaxed LuPt₃: space group Pm-3m, 4 atoms in the primitive cell, 16.19 Å³ per atom, 19.50 g/cm³", "Neighbours: Lu has 12 Pt at 2.84 Å [cuboctahedron]. Pt has 4 Lu at 2.84 Å and 8 Pt at 2.84 Å [cuboctahedron].", "Formation energy: −1.036 eV per atom, from hcp Lu (space group P6_3/mmc) and fcc Pt (space group Fm-3m).", "Magnetism: no moments. No lower state came from starting with parallel spins.", "Band gap (revPBE+D3): none, so it is a metal. The density of states at the Fermi level, averaged over about 0.1 eV, is 0.75 per eV per atom."]}, "run_times": {"this_calculation": ["revPBE+D3 single point, 4 runs (4 atoms): from 3 s (128 k-points, spin-polarised) to 4 s (500 k-points, spin-polarised, light settings) on 4 vCPUs, summing to 15 s.", "revPBE+D3 relaxation, 2 runs (4 atoms, 5 steps): 4 s (9×9×9 k-mesh) and 8 s (3,456 k-points) on 4 vCPUs (AMD EPYC).", "revPBE+D3 single point with band energies (4 atoms, 686 k-points, bands at 140 k-points): 9 s on 4 vCPUs (Intel Xeon).", "s-dftd3, D3 dispersion energies at several volumes (4 atoms): 1 s on 4 vCPUs (AMD EPYC).", "Together these used 2.5 vCPU-minutes."]}}